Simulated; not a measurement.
{"formula": "LaMn12", "space_group": "I-4m2", "property": "magnetic ground state among collinear orders", "method": {"name": "r²SCAN", "program": "dft", "known_error": "On metals of V to Ni other than oxides and halides in our tests, it told rightly whether a magnet has a net moment or is an antiferromagnet in 82 of 96, made strong magnets' net moments 14% too large on average, and gave moments to 13 of 22 that have no magnetic order. Its competing phases and elements may have used any of our builds. Put on one zero, their energies agreed within 0.13 meV per atom in nine of ten, but about one magnetic run in fifty ended in another state."}, "notes": ["The moments are spins alone, and a site's is that within a sphere whose radius is about 0.4 of its atom's shortest bond.", "A label such as Mn1 counts that element's sites, in the structure's order.", "Plain r²SCAN's moments in the antiferromagnetic metals that we tested were about right where the measured ones are large, but 1 to 2 μB too high where those are about 2 μB or less. Plain r²SCAN also gives moments, small or large, to many metals that have no magnetic order.", "r²SCAN's large moments on Mn made several metals' volumes over 5% too large in our tests."], "caution": "Some of these results are doubtful; see the notes after them.", "structure": {"cell": {"a": 9.234, "c": 5.086}, "sites": [["La", "2a", 0, 0, 0], ["Mn", "8h", 0.2452, 0.7452, 0.25], ["Mn", "8i", 0.2349, 0, 0.5292], ["Mn", "8i", 0.3542, 0, 0.0394]], "relaxed_in": "r²SCAN", "starting_structure": "a calculated one from the Open Quantum Materials Database"}, "values": {"magnetic_order": "antiferromagnetic", "kind_of_order_is_decided_in_this_method": false, "net_moment_μB_per_formula_unit": 0.0, "site_moments_μB": {"Mn1": [3.54, -3.54], "Mn3": [3.81, -3.81], "Mn2": [3.76, -3.76]}, "list_of_orders": [{"order": "spins opposed in none of the Mn1–Mn1 pairs at 2.58 Å, all of the Mn3–Mn3 pairs at 2.59 Å, all of the Mn1–Mn2 pairs at 2.62 Å, half of the Mn2–Mn3 pairs at 2.84 Å and none of the Mn2–Mn2 pairs at 2.88 Å", "energy_meV_per_magnetic_atom": -30}, {"order": "the ground state's order (spins opposed in all of the Mn1–Mn1 pairs at 2.58 Å, none of the Mn3–Mn3 pairs at 2.59 Å, half of the Mn1–Mn2 pairs at 2.62 Å, all of the Mn2–Mn3 pairs at 2.84 Å and all of the Mn2–Mn2 pairs at 2.88 Å)", "energy_meV_per_magnetic_atom": -14.3}, {"order": "spins opposed in all of the Mn1–Mn1 pairs at 2.58 Å, all of the Mn3–Mn3 pairs at 2.59 Å, half of the Mn1–Mn2 pairs at 2.62 Å, half of the Mn2–Mn3 pairs at 2.84 Å and all of the Mn2–Mn2 pairs at 2.88 Å", "energy_meV_per_magnetic_atom": -13.6}, {"order": "spins opposed in none of the Mn1–Mn1 pairs at 2.58 Å, none of the Mn3–Mn3 pairs at 2.59 Å, all of the Mn1–Mn2 pairs at 2.62 Å, none of the Mn2–Mn3 pairs at 2.84 Å and none of the Mn2–Mn2 pairs at 2.88 Å", "energy_meV_per_magnetic_atom": 0}]}, "ground_state": {"method": "r²SCAN", "program": "dft", "energy_above_hull_meV_per_atom": 17}, "notes_on_the_results": {"notes": ["By their coarse meshes of k-points, the list's energies can be several meV off.", "The crystal's relaxation began in space group I4/mmm with 13 atoms in the primitive cell, and didn't keep that symmetry.", "The magnetic order is undecided, since the runs disagree on how the lowest states rank. One of them has a net moment of 2.0 μB per formula unit, and the values are for another. Spins are opposed in all of the Mn1–Mn2 pairs at 2.53 Å and in all of the Mn1–Mn1 pairs at 2.55 Å.", "This is the lowest state found from 58 collinear starts. The list's distances and energies, per Mn, are from rougher runs with fewer k-points, on the structure relaxed from parallel spins. With the two compared states relaxed and with the full k-points, this state lies 74 meV per Mn below the state that parallel spins led to. The order that is lowest in the list was relaxed too, and ended clearly higher. Some spins of a parallel start turned over by themselves, so there is no relaxed parallel state to compare with. The list leaves out further states, from −12.7 up.", "By our own fit to the orders' energies, the couplings compete. So a non-collinear order, which this search leaves out, may be lower.", "This order ends lower than in the list, after a relaxation that strains the crystal by up to 1.8% and shifts atoms by up to 0.20 Å."]}}